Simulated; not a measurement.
{"formula": "Mo3Cr3Ga2", "space_group": "Pmm2", "property": "electric field gradients and quadrupole couplings", "method": {"name": "r²SCAN", "program": "dft", "known_error": "In our tests on 74 crystals, none a known magnet or with a U, 83 quadrupole couplings lay typically 10% from the measured ones, but small ones can be far off, and in four salts with nearly degenerate d orbitals Fe's Mössbauer splittings were mostly 1.6 to 3 times too large."}, "notes": ["The gradients are for atoms at rest. Vzz is the tensor's principal value of largest size. A coupling is the size of eQVzz/h, for the isotope's tabulated quadrupole moment Q (Stone, IAEA, INDC(NDS)-0833, 2021). A site's number counts its element's sites in the structure's order.", "The remaining notes are on the crystal's structure and ground state.", "r²SCAN puts the magnetic metals Cr, Fe and Co too low in energy beside many of their compounds, so one that has been made can seem unstable, most of all where that element is among its competing phases.", "r²SCAN can give a metal moments that are too large, or that the real one lacks, and can choose the wrong order.", "r²SCAN's large moments on Cr made several metals' volumes over 5% too large in our tests."], "caution": "Some of these results are doubtful; see the notes after them.", "structure": {"cell": {"a": 4.811, "b": 4.887, "c": 4.813}, "sites": [["Mo", "1a", 0, 0, 0], ["Mo", "2h", 0.5, 0.2517, 0.2488], ["Cr", "1a", 0, 0, 0.5066], ["Cr", "2f", 0.2485, 0.5, 0.7542], ["Ga", "1b", 0, 0.5, 0.2577], ["Ga", "1c", 0.5, 0, 0.7444]], "relaxed_in": "r²SCAN", "starting_structure": "a calculated one from the Open Quantum Materials Database"}, "values": {"sites": {"Mo1": {"Vzz_1e21_V_per_m2": 10.2, "asymmetry": 0.57, "isotope": "95Mo", "quadrupole_coupling_size_MHz": 5.44, "highest_NQR_line_MHz": 1.54}, "Mo2": {"Vzz_1e21_V_per_m2": 9.11, "asymmetry": 0.37, "isotope": "95Mo", "quadrupole_coupling_size_MHz": 4.85, "highest_NQR_line_MHz": 1.42}, "Cr1": {"Vzz_1e21_V_per_m2": -2.43, "asymmetry": 0.41, "isotope": "53Cr", "quadrupole_coupling_size_MHz": 8.81, "highest_NQR_line_MHz": 4.53}, "Cr2": {"Vzz_1e21_V_per_m2": 2.24, "asymmetry": 0.69, "isotope": "53Cr", "quadrupole_coupling_size_MHz": 8.13, "highest_NQR_line_MHz": 4.38}, "Ga1": {"Vzz_1e21_V_per_m2": 2.58, "asymmetry": 0.84, "Vzz_axis": "along c", "isotope": "69Ga", "quadrupole_coupling_size_MHz": 10.7, "highest_NQR_line_MHz": 5.94}, "Ga2": {"Vzz_1e21_V_per_m2": 3.02, "asymmetry": 0.72, "Vzz_axis": "at 84° to its shortest bond (to Cr)", "isotope": "69Ga", "quadrupole_coupling_size_MHz": 12.5, "highest_NQR_line_MHz": 6.77}}}, "ground_state": {"method": "r²SCAN", "program": "dft", "energy_above_hull_meV_per_atom": 115, "magnetic_order": "ferrimagnetic"}, "notes_on_the_results": {"notes": ["By Löwdin's projections, Ga1's p orbital along the axis of Vzz holds 0.87 electrons, and the two across it 0.87 each on average; Ga2's p orbital along the axis of Vzz holds 0.87 electrons, and the two across it 0.87 each on average. These counts move charge from anions to cations, so they compare only between sites with like neighbours, and to about 0.03 electron. In our tests an imbalance of under 0.2 electron followed the gradient poorly.", "At Mo1, Mo2, Cr1 and Cr2, a coarser mesh of k-points may change the gradient by up to a quarter, or by 0.04 × 10²¹ V/m² where it is small.", "The gradients are those of the magnetic state, whose order, uneven filling of the orbitals or slight distortion can give a site a gradient or an asymmetry that the structure's symmetry forbids. Where it makes a site's atoms differ, the largest is given. Vzz runs from +2.16 to +2.24 at Cr2. An NQR line leaves out the hyperfine field of that order, which would split it.", "Where the asymmetry is near 1, Vzz's sign and axis say little.", "The remaining notes are on the crystal's structure and ground state.", "In its magnetic order, a distortion shifts atoms by up to 0.03 Å, which is averaged out in the structure that is given."]}, "run_times": {"this_property": ["r²SCAN single point with electric field gradients, 2 runs (16 atoms, spin-polarised): 2.3 min (350 k-points) and 7.9 min (900 k-points) on 16 vCPUs (Intel Xeon).", "r²SCAN single point (16 atoms, 350 k-points, spin-polarised): 3.4 min on 16 vCPUs (Intel Xeon).", "Together these used 3.6 vCPU-hours."]}}